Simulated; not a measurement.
{"formula": "Y2NiCoO6", "space_group": "R-3", "property": "relaxed structure and formation energy", "method": {"name": "r²SCAN+U (U = 2.4 eV on Ni and 2.3 eV on Co)", "program": "dft", "known_error": "On oxides and halides with a U in our tests, it missed measured formation enthalpies by 0.03 eV per atom and volumes by 1% on average. Its competing phases and elements may have used any of our builds. Put on one zero, their energies agreed within 0.13 meV per atom in nine of ten, but about one magnetic run in fifty ended in another state."}, "notes": ["A learned potential took the relaxation's first steps, and DFT finished it. No distortion of lower symmetry was looked for, except any that an order of spins or orbitals brings, so the crystal may be unstable against one.", "The energies of the metals with a U, and of O₂, F₂ and Cl₂, each have a shift that is fitted to measured formation enthalpies.", "Through its 9 O, Y shares faces with 1 Ni and 1 Co, edges with 6 Y, 3 Ni and 3 Co, and corners with 6 Y. Through its 6 O, Ni shares faces with 2 Y, edges with 6 Y, and corners with 6 Co. Through its 6 O, Co shares faces with 2 Y, edges with 6 Y, and corners with 6 Ni.", "The formation energy is relative to hcp Y (ferromagnetic in r²SCAN, unlike the real metal; the moments lower that metal by about 40 meV per Y atom), Ni's fitted energy, Co's fitted energy and O₂'s fitted energy.", "In our tests on oxides, the gap in r²SCAN with a U missed measured ones by 0.5 eV on average, and was about as often too wide as too narrow.", "r²SCAN+U can choose the wrong magnetic order, or give one to a crystal that really has none."], "caution": "Some of these results are doubtful; see the notes after them.", "values": {"formation_energy_eV_per_atom": -2.509, "energy_above_hull_meV_per_atom": 49, "band_gap_eV": 0.93, "gap_is_direct": false, "least_direct_gap_eV": 1.18, "density_g_per_cm3": 6.13, "volume_Å3_per_atom": 10.6, "magnetic_order": "ferromagnetic", "kind_of_order_is_decided_in_this_method": true, "net_moment_μB_per_formula_unit": 3.0, "dimensions_of_bonding": 3, "is_polar": false, "nearest_neighbours_Å": {"Co–O": 1.88, "Ni–O": 2.0, "Y–O": 2.23}, "neighbours": {"Y": "9 O (3 at 2.23, 3 at 2.56 and 3 at 2.75 Å) [3 more O at 3.19 Å]", "Ni": "6 O at 2.00 Å [NiO₆ octahedron, angles 85 to 95°]", "Co": "6 O at 1.88 Å [CoO₆ octahedron]", "O": "1 Co at 1.88 Å, 1 Ni at 2.00 Å and 3 Y (1 at 2.23, 1 at 2.56 and 1 at 2.75 Å)"}, "shortest_distances_of_other_pairs_Å": {"Y–Co": 3.08, "Y–Ni": 3.19, "Y–Y": 3.7, "Ni–Co": 3.76}, "lowest_mixture_of_other_formulas": [{"formula": "YCoO3", "space_group": "P2_1/m", "share_of_atoms": 0.5, "formation_energy_eV_per_atom": -2.606, "structure_is_from": "our own calculations"}, {"formula": "YNiO3", "space_group": "Pnma", "share_of_atoms": 0.5, "formation_energy_eV_per_atom": -2.508, "structure_is_from": "the Materials Project"}], "energy_above_that_mixture_meV_per_atom": 48}, "structure": {"cell": {"a": 5.409, "c": 12.546}, "sites": [["Y", "6c", 0, 0, 0.2544], ["Ni", "3a", 0, 0, 0], ["Co", "3b", 0, 0, 0.5], ["O", "18f", 0.0165, 0.4194, 0.2505]], "relaxed_in": "r²SCAN+U (U = 2.4 eV on Ni and 2.3 eV on Co)", "before_relaxation": {"source": "a calculated one from the Alexandria database", "space_group": "P-1", "cell": {"a": 5.263, "b": 5.295, "c": 5.379, "alpha": 61.65, "beta": 61.02, "gamma": 61.9}, "sites": [["Y", "2i", 0.2346, 0.2546, 0.27], ["Ni", "1a", 0, 0, 0], ["Co", "1h", 0.5, 0.5, 0.5], ["O", "2i", 0.1839, 0.3288, 0.6953], ["O", "2i", 0.2183, 0.8181, 0.6651], ["O", "2i", 0.3644, 0.7282, 0.159]]}}, "notes_on_the_results": {"notes": ["The hull is built from a list of measured and predicted phases of these elements, in the same method. Most of those were relaxed by a learned potential and then loosely by DFT, which in a few left the potential's cell as it was. Where a further search of such a phase's structure and magnetic order ended lower and lowers the hull, that result counts.", "The crystal's relaxation began in space group P-1 with 10 atoms in the primitive cell, and ended within 0.03 Å of the higher symmetry of space group R-3.", "The crystal lies 49 meV per atom above another structure of this formula, one built by analogy with a form of Sm₂NiCoO₆, in space group P2_1/c. That structure has a formation energy of −2.558 eV per atom and 10.7 Å³ per atom, and is listed with 20 atoms in its primitive cell. On its own mesh of k-points, that structure's gap is 1.0 eV in r²SCAN+U (a full calculation may find another magnetic order, and a gap that differs by about 1 eV).", "The relaxed crystal is itself among the listed phases, one built by analogy with a form of La₂NiCoO₆.", "Occupations of the d shells' natural orbitals, out of 1 for each spin, with U = 2.3 eV on Co and 2.4 eV on Ni: Ni, majority 1.00 × 2, 0.99, 0.95 × 2 and minority 0.99 × 3, 0.18 × 2; Co, majority 1.00 × 3, 0.63 × 2 and minority 0.99 × 2, 0.34 × 2, 0.17.", "The electrons with a U may settle in several states, and this is the lowest that a search found in this cell.", "The band gap is indirect, from the zone-boundary point k = (0.5, 0, 0.5) to a point near k = (0.01, 0.33, 0.86). Both edges of the gap belong to the majority spin. The least direct gap within one spin lies at the zone-boundary point k = (0.5, 0, 0.5). Here k is in the reciprocal axes of the conventional cell."]}, "run_times": {"relaxation_and_ground_state": ["The learned potential PET-OMat, first guess at the structure, which DFT may not use (10 atoms): 7 s on 4 vCPUs (AMD EPYC).", "r²SCAN+U single point, 15 runs: from 8 s (10 atoms, 60 k-points, spin-polarised, light settings) to 38 s (20 atoms, 32 k-points, spin-polarised, light settings) on 4 vCPUs (AMD EPYC), summing to 4.9 min.", "r²SCAN+U single point, 9 runs (spin-polarised): from 8 s (10 atoms, 150 k-points, light settings) to 1.7 min (40 atoms, 98 k-points) on 16 vCPUs (AMD EPYC), summing to 4.8 min.", "r²SCAN+U search for the lowest filling of the orbitals, 3 runs (10 atoms, 3×3×3 k-mesh, spin-polarised, light settings): 14 s to 1.8 min each on 4 vCPUs (AMD EPYC), summing to 3.0 min.", "r²SCAN+U single point, 5 runs (10 atoms, spin-polarised): from 55 s to 66 s (both of those: 80 k-points) on 4 vCPUs (AMD EPYC), summing to 5.1 min.", "r²SCAN+U single point (10 atoms, 150 k-points, spin-polarised, light settings): 12 s on 16 vCPUs (AMD EPYC).", "r²SCAN+U relaxation, 10 runs: from 16 s (10 atoms, 108 k-points, 10 steps) to 2.6 min (10 atoms, 810 k-points, spin-polarised, 8 steps) on 16 vCPUs (AMD EPYC), summing to 8.4 min.", "r²SCAN+U single point with band energies, 3 runs (10 atoms, 392 k-points, spin-polarised): from 16 s (bands at 45 k-points) to 28 s (bands at 508 k-points) on 16 vCPUs (AMD EPYC), summing to 62 s.", "Together these used 4.7 vCPU-hours."]}}